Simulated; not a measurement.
{"formula": "LaYO2(CN2)", "space_group": "P3m1", "property": "lattice thermal conductivity", "of": {"temperature_K": 600}, "method": {"name": "the phonons' Boltzmann equation with three-phonon, four-phonon and isotope scattering, and wave-like tunnelling between branches, on forces from r²SCAN", "program": "The DFT code, phono3py 4.13 and FourPhonon 1.3, with our own scripts for the force constants", "known_error": "In our tests near 300 K, some in PBEsol, crystals that were too anharmonic for this method or had imaginary modes came out at 0.3 to 4 times the measured value."}, "notes": ["La and Y are ordered here on sites with like surroundings, over which a real sample may mix them at random. The conductivity is the ordered model's. Scattering by disorder is left out, so the disordered alloy's may be several times lower, above all where it mixes unlike masses.", "Wavevectors q are in the reciprocal axes of the conventional cell.", "The remaining notes are on the crystal's structure and ground state.", "The gap in r²SCAN is typically 20 to 30% too narrow, by our tests."], "caution": "Some of these results are doubtful; see the notes after them.", "values": {"conductivity_W_per_m_K": null}, "structure": {"cell": {"a": 3.858, "c": 8.302}, "sites": [["La", "1a", 0, 0, 0], ["Y", "1b", "1/3", "2/3", 0.3595], ["C", "1c", "2/3", "1/3", 0.6724], ["O", "1a", 0, 0, 0.2935], ["O", "1b", "1/3", "2/3", 0.0881], ["N", "1c", "2/3", "1/3", 0.5246], ["N", "1c", "2/3", "1/3", 0.8205]], "relaxed_in": "r²SCAN", "starting_structure": "a calculated one from the Open Quantum Materials Database"}, "ground_state": {"method": "r²SCAN", "program": "dft", "energy_above_hull_meV_per_atom": 31, "magnetic_order": "none"}, "notes_on_the_results": {"notes": ["The conductivity isn't settled, since at 600 K the calculated widths of its phonons are on average 12.1% of their frequencies, and we trust this perturbation theory only up to 8%. Without four-phonon scattering, whose calculated rates are unsure once they are so high, the mean width would be 7.4%. The fitted force constants give no imaginary phonon.", "The solution itself came to 2.44 W/(m K), as a mean over directions. That and the figures below may be far off, and count as no values. In our tests, crystals that were too anharmonic mostly came out at 0.4 to 0.9 times their measured conductivities, but CuI at 4 times. The force constants were fitted to the forces in 178 randomly displaced supercells, with Born charges found by perturbation theory with r²SCAN.", "By direction, the solution came to 2.48 W/(m K) in the plane of a and b, and 2.36 along c.", "The heat capacity is 2.40 MJ/(m³ K). In displacements as large as classical thermal motion's, the cubic forces are 22% of the harmonic ones. The strongest bonds set that figure, which says little of a loosely held atom. Over all the modes, most of which carry little heat, the phonons' widths are on average 12.1% of their frequencies, and would be 7.4% without four-phonon scattering. Four-phonon collisions make 29% of the scattering of those that carry the heat.", "Half of the heat is carried by phonons below 86 cm⁻¹, and nine tenths below 169, in a spectrum that reaches 2200 and whose widest gap runs from 1319 to 2026. Half is carried by free paths of over 5.5 nm, in modes that hold 2.7% of the heat capacity. Half is carried by phonons that are faster than 2.9 km/s, and half by those that live longer than 1.8 ps. These medians follow whichever modes still carry the heat, so more scattering can raise them.", "By frequency, in steps of 50 cm⁻¹ from zero, the shares of the heat are 25, 31, 30, 5, 2, 1 and 1%, with 5% above 350. By branch, counted from the lowest at each wavevector, the first 6 carry 19, 34, 25, 7, 5 and 0%, and the other 15 together 9%.", "These are the 8 modes with the largest shares of the heat on this mesh of 1,575 wavevectors, each with its number of equivalent wavevectors, its frequency, speed and lifetime, and their joint share: branch 3 at q = (1/15, 0, 0), ×6, 40 cm⁻¹, 5.9 km/s, 9.2 ps, 4.9%; branch 1 at q = (1/15, 0, 0), ×6, 10 cm⁻¹, 2.2 km/s, 42 ps, 3.2%; branch 2 at q = (1/15, 1/15, 1/7), ×12, 36 cm⁻¹, 3.6 km/s, 7.6 ps, 2.1%; branch 2 at q = (1/15, 0, 0), ×6, 19 cm⁻¹, 2.9 km/s, 11 ps, 1.5%; branch 3 at q = (0, 0, 1/7), ×2, 39 cm⁻¹, 6.6 km/s, 6.1 ps, 1.3%; branch 3 at q = (1/15, 1/15, 0), ×6, 67 cm⁻¹, 5.6 km/s, 3.5 ps, 1.2%; branch 2 at q = (0, 2/15, 1/7), ×6, 39 cm⁻¹, 3.6 km/s, 9.0 ps, 1.2%; branch 3 at q = (0, 1/15, 1/7), ×6, 48 cm⁻¹, 5.1 km/s, 3.5 ps, 1.2%. The modes nearest Γ also stand for the longer waves that the mesh misses, so their shares, and those of the lowest frequencies, depend on the mesh. The four-phonon rates are sampled at random, so the lifetime and share of a mode that is scattered mostly that way can be far off.", "It would be 54% higher without four-phonon scattering, the same with one isotope of each element, and 1% lower by relaxation times, which treat every collision as resisting the flow. Tunnelling between modes gives 28% of it, or 0.68 W/(m K), which is left out of the shares of the heat above. Our own correction for the longest sound waves, which phono3py's mesh samples poorly, gives 5% of the conductivity. In grains of 100 nm, whose walls scatter every phonon, it is 2.25 W/(m K), or 92% as much. That includes 0.68 W/(m K) of tunnelling, which was calculated again with the walls' scattering added to the modes' widths. Of the heat in those grains, tunnelling aside, half is carried below 94 cm⁻¹ and nine tenths below 193, and the lowest three branches carry 76%. Tunnelling isn't calculated again for the mean values without four-phonon scattering and with one isotope of each element, but is held at 0.68 W/(m K).", "By the fitted force constants, the lowest optical mode at Γ is 106 cm⁻¹, moving the atoms mostly perpendicular to c, with 47% of its kinetic energy on Y, 38% on La and 11% on N; and the lowest mode of the waves that double the cell, at A, is 18 cm⁻¹, moving the atoms mostly perpendicular to c, with 49% of its kinetic energy on La, 30% on Y, 11% on O and 10% on N. Under 40 cm⁻¹ the fit can be off by tens of cm⁻¹, and can hide a weak instability. A mode can be low because its atoms are heavy, so these shares needn't show which atom is held most loosely.", "At 600 K its phonons are strongly damped. Heat then also shifts their frequencies, which is left out, and can change the value by a third or more.", "A separate calculation of its harmonic spectrum, by frozen waves, found no imaginary mode at its own wavevectors."]}, "run_times": {"this_property": ["Drawing of randomly displaced supercells: 1 s on 4 vCPUs (AMD EPYC).", "r²SCAN single point, 182 runs: from 10 s (21 atoms, 2×2×2 k-mesh) to 48 s (35 atoms, 12 k-points) on 4 vCPUs (Intel Xeon), summing to 65 min.", "r²SCAN DFPT permittivity and Born charges with their ground state (7 atoms, 108 k-points, further k-points of its own for the field's response): 28 s on 4 vCPUs (Intel Xeon).", "phono3py and FourPhonon, phonon Boltzmann transport with three-phonon scattering and randomly sampled four-phonon processes, after a fit of force constants to given forces (7 atoms, 1,575 three-phonon q-points): 3.9 min on 16 vCPUs (AMD EPYC).", "Together these used 5.4 vCPU-hours."]}}